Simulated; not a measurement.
{"formula": "Li3AgZr2S6", "space_group": "C2/m", "property": "relaxed structure and formation energy", "method": {"name": "r²SCAN", "program": "dft", "known_error": "On compounds other than oxides and halides in our tests, it missed measured formation enthalpies by 0.06 eV per atom and volumes by 1.6% on average. Its competing phases and elements may have used any of our builds. Put on one zero, their energies agreed within 0.13 meV per atom in nine of ten, but about one magnetic run in fifty ended in another state."}, "notes": ["A learned potential took the relaxation's first steps, and DFT finished it. No distortion of lower symmetry was looked for, except any that an order of spins or orbitals brings, so the crystal may be unstable against one.", "The hull is built from a list of measured and predicted phases of these elements, in the same method. Most of those were relaxed by a learned potential and then loosely by DFT, which in a few left the potential's cell as it was.", "In our tests the cohesive energies of 22 transition metals missed by 0.4 eV per atom on average, and a compound carries its elements' errors in proportion.", "A label such as Li1 counts that element's sites, in the structure's order.", "The formation energy is relative to bcc Li, fcc Ag, ω-Zr (lower in r²SCAN than its usual form) and orthorhombic S₈.", "Our list of phases has no other structure of this formula, so none was compared.", "r²SCAN puts Cu's and Ag's filled d levels too high, so such a compound's gap is typically 0.6 to 1.1 eV too narrow, and can close."], "caution": "Some of these results are doubtful; see the notes after them.", "structure": {"cell": {"a": 16.332, "b": 3.706, "c": 7.576, "beta": 103.86}, "sites": [["Li", "2a", 0, 0, 0], ["Li", "4i", 0.3403, 0, 0.6695], ["Ag", "2c", 0, 0, 0.5], ["Zr", "4i", 0.3464, 0, 0.1808], ["S", "4i", 0.1711, 0, 0.0679], ["S", "4i", 0.1778, 0, 0.6024], ["S", "4i", 0.4979, 0, 0.2368]], "relaxed_in": "r²SCAN", "before_relaxation": {"source": "a calculated one from the Alexandria database", "space_group": "C2/m", "cell": {"a": 16.41, "b": 3.711, "c": 7.591, "beta": 104.06}, "sites": [["Li", "2a", 0, 0, 0], ["Li", "4i", 0.3401, 0, 0.6698], ["Ag", "2c", 0, 0, 0.5], ["Zr", "4i", 0.3472, 0, 0.1815], ["S", "4i", 0.1712, 0, 0.0682], ["S", "4i", 0.1785, 0, 0.6016], ["S", "4i", 0.499, 0, 0.2363]]}}, "values": {"formation_energy_eV_per_atom": -1.499, "energy_above_hull_meV_per_atom": 40, "cohesive_energy_eV_per_atom": 4.56, "band_gap_eV": 0.67, "gap_is_direct": false, "least_direct_gap_eV": 0.81, "density_g_per_cm3": 3.76, "volume_Å3_per_atom": 18.55, "magnetic_order": "none", "dimensions_of_bonding": 3, "is_polar": false, "nearest_neighbours_Å": {"Zr–S": 2.41, "Li–S": 2.57, "Ag–S": 2.72}, "neighbours": {"Li1": "6 S (4 at 2.58 and 2 at 2.72 Å) [LiS₆ octahedron, angles 87 to 93°]", "Li2": "6 S at 2.57 to 2.76 Å [LiS₆ octahedron, angles 84 to 97°]", "Ag": "6 S (4 at 2.72 and 2 at 2.82 Å) [AgS₆ octahedron, angles 86 to 94°]", "Zr": "6 S at 2.41 to 2.79 Å [ZrS₆ octahedron, uneven bonds, angles 81 to 101°]", "S1": "3 Zr (2 at 2.61 and 1 at 2.79 Å) and 3 Li (1 at 2.72 and 2 at 2.76 Å)", "S2": "2 Zr at 2.57 Å, 3 Li (1 at 2.58 and 2 at 2.73 Å) and 1 Ag at 2.82 Å", "S3": "1 Zr at 2.41 Å, 3 Li (1 at 2.57 and 2 at 2.58 Å) and 2 Ag at 2.72 Å"}, "shortest_distances_of_other_pairs_Å": {"Ag–Zr": 3.56, "Li–Zr": 3.64, "Li–Li": 3.66, "Li–Ag": 3.67, "Ag–Ag": 3.71, "Zr–Zr": 3.71}, "lowest_mixture_of_other_formulas": [{"formula": "Li2ZrS3", "space_group": "C2/m", "share_of_atoms": 0.75, "formation_energy_eV_per_atom": -1.732, "structure_is_by_analogy": true}, {"formula": "Ag2S", "space_group": "Cmcm", "share_of_atoms": 0.125, "formation_energy_eV_per_atom": -0.125, "structure_is_from": "the Materials Project"}, {"formula": "ZrS2", "space_group": "P-3m1", "share_of_atoms": 0.125, "formation_energy_eV_per_atom": -1.793, "structure_is_from": "the Materials Project"}], "energy_above_that_mixture_meV_per_atom": 40}, "notes_on_the_results": {"notes": ["With a gap as narrow as this crystal's, r²SCAN can put the wrong valley lowest, as it does in Ge.", "Through its 6 S, Li1 shares edges with 6 Li, 2 Ag and 4 Zr, and corners with 4 Ag and 2 Zr. Through its 6 S, Li2 shares edges with 6 Li, 2 Ag and 4 Zr, and corners with 1 Ag and 5 Zr. Through its 6 S, Ag shares edges with 6 Li, 2 Ag and 4 Zr, and corners with 6 Li. Through its 6 S, Zr shares edges with 6 Li, 2 Ag and 4 Zr, and corners with 6 Li.", "No moments survive from a start with parallel spins.", "The band gap is indirect, from the zone-boundary point k = (0.5, 0.5, 0) to the zone-boundary point k = (1, 0, 0). The least direct gap lies at the zone-boundary point k = (1, 0, 0). Here k is in the reciprocal axes of the conventional cell."]}, "run_times": {"relaxation_and_ground_state": ["The learned potential PET-MAD, first guess at the structure, which DFT may not use (12 atoms): 11 s on 4 vCPUs (AMD EPYC).", "r²SCAN single point, 3 runs (12 atoms): from 7 s (36 k-points, spin-polarised) to 15 s (192 k-points) on 4 vCPUs (Intel Xeon), summing to 36 s.", "r²SCAN relaxation (12 atoms, 96 k-points, 8 steps): 15 s on 16 vCPUs (Intel Xeon).", "r²SCAN single point with band energies (12 atoms, 108 k-points, bands at 179 k-points): 17 s on 16 vCPUs (Intel Xeon).", "r²SCAN single point with band energies, 2 runs (12 atoms, 108 k-points): 13 s (bands at 15 k-points) and 14 s (bands at 39 k-points) on 4 vCPUs (Intel Xeon).", "Together these used 13 vCPU-minutes."]}}